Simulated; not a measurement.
{"material": "amorphous SiO₂/largely crystalline HfO₂ with an oxide layer of 75% Ta and 25% Nb", "family": "dipole layers between amorphous silica and largely crystalline hafnia", "design": {"dopant": "Ta", "codopant": "Nb", "share": 25}, "added_cations_1e14_per_cm2": {"Nb": 1.81, "Ta": 5.44}, "method": "Learned potentials made this structure. NEP89 quenched the two films, and PET-MAD relaxed them, and then, with every mass set to 25 u, melted the middle of the stack at 5000 K, held it at 3200 K for 4.5 ps, cooled it to 1400 K in 9 ps and then to 100 K, and relaxed it. r²SCAN at 500 eV (PAW, Γ point, dipole correction) then relaxed it for up to 12 steps, towards 0.12 eV/Å. Atoms tagged 0 stayed where the potentials put them, and those tagged 2 moved as one body. The undoped stacks' and crystalline oxides' values were calculated beforehand in the DFT code, with the same PAW files. A threshold shift is the vacuum step of a blank, which is the same stack with a layer of HfO₂, less this stack's.", "check_against_measurements": "This method missed its check: for six elements, differences between mean shifts were 0.32 V off, where 0.25 was allowed and predicting no change gives 0.44. That supports a large change's direction, and not its size. The other quantities are unchecked. No measured shift was compared for Nb.", "limits": "There is no silicon channel, gate metal or fixed charge, and the layer was put at the interface by hand. The potentials have no explicit long-range electrostatics. PET-MAD's energies favour large dipoles more than r²SCAN's do, so it probably exaggerates differences between layers. The slab's free faces can set its gap. The melt's height is fixed by an assumed volume for each oxide, which the added thickness mostly repeats.", "note": "This is one small glass. Its step scatters from glass to glass by 0.6 to 1.2 V, depending on the layer, so only the mean of many is a prediction. A state's shares are as the DFT code divides it among the atoms, and another division would give other shares.", "zero_of_the_shifts": "The blank only adds HfO₂ to HfO₂, which should shift nothing, yet its vacuum step lies 0.26 ± 0.05 V from that of the stack with no layer, for an unknown cause. So the zero of these shifts is unsure by about that much, and those from the blank were mostly more negative than the measured ones. This layer's mean shift is negative from the blank and positive from the stack with no layer, so the calculation doesn't show which way it moves a threshold.", "threshold_shift_of_all_cells_V": {"mean": -0.196, "standard_error": 0.076, "cells": 127, "mean_from_the_stack_with_no_layer": 0.067}, "r2SCAN": {"vacuum_step_hafnia_less_silica_eV": 0.843, "slab_gap_eV": 1.575, "highest_filled_state_shares": {"O": 0.95, "Si": 0.0, "Hf": 0.05, "Ta": 0.0, "Nb": 0.0}, "lowest_empty_state_shares": {"O": 0.47, "Si": 0.53, "Hf": 0.0, "Ta": 0.0, "Nb": 0.0}, "threshold_shift_V": -2.304, "largest_force_left_eV_per_angstrom": 0.07, "dopants": {"Nb": {"effective_coordination_number": 4.87, "oxygen_bond_angstrom": 1.943, "share_of_its_oxygens_on_Si": 0.17, "share_of_its_oxygens_on_Hf": 0.33}, "Ta": {"effective_coordination_number": 4.89, "oxygen_bond_angstrom": 1.926, "share_of_its_oxygens_on_Si": 0.31, "share_of_its_oxygens_on_Hf": 0.35}}, "Si_O_Si_bridges": 43, "oxygens_on_one_Si": 9, "O_O_bonds": 0}, "structure_from_the_learned_potentials": {"cell_angstrom": [10.5, 10.5, 30.0], "elements": "O Si O O O O O O O O O O O Si Si Si O O Si Si O O O O Si Si O Si Si O Si O Si O O O O Si O Si Si O O O Si O O O O O Si O O O O O O O Si O Si O Si O O Si Si Si Si O O O Hf O O Hf Hf O O O O O O O O O O O O Hf O O O Hf O Hf O O O O O O Hf O Hf O O Hf Hf Hf O O Hf O O O Hf Hf O O O O Hf O Hf Hf O Hf O Hf O Hf O O Hf Hf O O O Hf O O O Hf O O O O O O O O O Ta Ta Nb O O O O Ta O O O O Nb O O Ta Ta O Ta", "tags": "0110011100010000110011011111000110010011100000101001011000011110001100111112112222211121222111121121222111221121222211221121212211222112221112121111111111111111111111111111", "positions_angstrom": [[9.02, 7.674, 6.219], [8.461, 8.306, 12.459], [3.176, 7.51, 10.764], [6.569, 7.898, 8.829], [5.704, 0.952, 7.871], [3.171, 9.378, 12.601], [7.366, 7.113, 12.697], [0.644, 4.565, 12.48], [7.184, 9.766, 6.281], [5.627, 4.313, 5.653], [6.888, 3.154, 7.538], [0.306, 6.028, 14.643], [9.786, 10.264, 6.179], [10.114, 6.482, 6.557], [3.222, 9.884, 6.499], [6.782, 3.162, 5.91], [9.937, 7.909, 13.03], [2.07, 7.078, 13.082], [4.653, 4.762, 6.919], [9.652, 3.538, 6.194], [5.833, 6.138, 10.634], [0.597, 6.692, 10.706], [3.261, 10.345, 8.051], [5.86, 2.386, 9.931], [6.019, 6.297, 12.263], [2.091, 6.582, 10.026], [2.193, 0.47, 10.641], [0.72, 7.442, 13.917], [9.175, 4.836, 8.816], [6.327, 1.685, 5.419], [5.993, 0.391, 6.347], [6.911, 10.358, 10.006], [3.295, 0.387, 12.047], [0.166, 2.249, 6.052], [3.303, 5.57, 6.494], [1.235, 8.612, 14.927], [5.41, 5.811, 7.885], [2.508, 6.942, 6.911], [4.661, 0.46, 11.195], [5.943, 3.929, 14.334], [7.646, 8.987, 9.523], [2.224, 7.022, 8.504], [3.272, 8.268, 6.419], [9.987, 6.098, 8.149], [8.67, 9.215, 6.71], [1.891, 0.118, 5.878], [8.46, 8.455, 10.819], [4.352, 3.371, 7.755], [4.616, 3.042, 14.378], [10.084, 5.055, 5.747], [0.534, 0.724, 6.581], [9.879, 4.365, 10.192], [1.067, 7.062, 6.2], [2.923, 1.481, 13.086], [6.058, 4.841, 12.972], [8.748, 9.251, 8.331], [8.274, 3.358, 5.338], [9.363, 3.619, 7.777], [5.638, 2.512, 8.344], [5.858, 5.042, 15.558], [6.135, 1.025, 10.845], [4.738, 7.158, 12.811], [0.611, 5.052, 10.984], [4.597, 10.316, 5.779], [0.81, 0.624, 8.211], [6.348, 6.304, 9.085], [0.546, 4.459, 14.097], [3.326, 7.788, 12.363], [2.168, 0.381, 9.101], [7.698, 5.417, 9.08], [8.049, 9.708, 13.182], [2.11, 4.938, 10.245], [0.182, 7.5, 19.463], [8.861, 8.841, 18.873], [7.161, 8.832, 20.951], [1.906, 0.736, 24.229], [1.894, 10.335, 20.548], [0.086, 6.082, 20.906], [3.655, 7.135, 24.661], [3.655, 9.942, 24.602], [7.154, 9.944, 24.61], [7.156, 1.885, 24.66], [3.655, 4.693, 24.607], [7.014, 0.784, 20.38], [7.175, 3.536, 20.974], [3.868, 6.114, 20.474], [8.895, 4.739, 22.653], [0.305, 10.059, 17.194], [8.904, 7.46, 22.846], [8.904, 0.738, 24.232], [5.404, 9.987, 22.648], [5.943, 5.787, 18.68], [1.802, 6.334, 19.169], [5.274, 10.108, 20.377], [10.461, 8.858, 21.026], [1.905, 5.987, 24.234], [8.94, 6.297, 18.895], [3.214, 9.104, 17.295], [8.894, 9.988, 22.648], [8.937, 3.516, 19.17], [7.153, 4.695, 24.615], [5.404, 4.739, 22.653], [5.406, 0.738, 24.233], [5.368, 8.49, 18.982], [5.41, 4.783, 20.488], [3.654, 8.858, 20.942], [3.655, 1.883, 24.66], [0.156, 3.324, 23.134], [0.222, 2.347, 19.201], [1.978, 4.914, 20.557], [1.903, 4.735, 22.651], [7.257, 7.229, 17.281], [3.657, 8.573, 23.131], [1.906, 2.208, 22.842], [5.405, 7.46, 22.848], [1.902, 9.984, 22.647], [3.38, 7.612, 19.096], [8.923, 4.924, 20.602], [0.153, 9.942, 24.599], [0.156, 7.135, 24.66], [3.699, 0.902, 20.614], [0.066, 0.886, 20.692], [0.156, 8.572, 23.13], [1.745, 8.826, 19.281], [7.155, 3.328, 23.137], [8.866, 10.204, 20.484], [7.157, 7.136, 24.662], [3.656, 3.324, 23.133], [0.207, 3.566, 20.98], [7.257, 2.38, 19.134], [0.157, 1.884, 24.659], [8.904, 5.989, 24.237], [5.408, 2.21, 22.848], [7.176, 6.075, 20.842], [7.143, 7.448, 19.39], [5.406, 5.988, 24.238], [8.905, 2.212, 22.846], [0.154, 4.693, 24.605], [3.698, 0.294, 15.642], [3.543, 2.262, 18.946], [3.649, 3.607, 20.967], [1.905, 7.458, 22.844], [1.901, 3.572, 19.046], [7.155, 8.577, 23.134], [1.902, 3.822, 14.699], [8.798, 5.034, 16.278], [7.195, 2.859, 14.461], [6.018, 0.164, 14.895], [9.811, 3.492, 14.4], [10.321, 2.689, 17.126], [7.404, 2.651, 17.132], [8.727, 0.889, 15.486], [6.963, 10.072, 17.228], [9.111, 6.774, 16.876], [5.507, 6.388, 16.839], [5.026, 9.909, 16.729], [3.381, 2.585, 16.881], [1.84, 1.059, 18.875], [3.784, 6.451, 17.413], [5.295, 8.147, 16.03], [8.822, 10.117, 17.039], [8.966, 8.518, 15.988], [5.392, 3.207, 19.106], [1.441, 1.065, 15.326], [0.293, 7.213, 17.392], [8.903, 3.105, 16.105], [8.956, 0.915, 18.68], [4.851, 0.531, 18.384], [2.979, 2.285, 15.094], [7.383, 0.836, 14.007], [6.879, 1.419, 12.204], [1.826, 9.918, 16.152]]}, "structure_after_r2SCAN": {"cell_angstrom": [10.5, 10.5, 30.0], "elements": "O Si O O O O O O O O O O O Si Si Si O O Si Si O O O O Si Si O Si Si O Si O Si O O O O Si O Si Si O O O Si O O O O O Si O O O O O O O Si O Si O Si O O Si Si Si Si O O O Hf O O Hf Hf O O O O O O O O O O O O Hf O O O Hf O Hf O O O O O O Hf O Hf O O Hf Hf Hf O O Hf O O O Hf Hf O O O O Hf O Hf Hf O Hf O Hf O Hf O O Hf Hf O O O Hf O O O Hf O O O O O O O O O Ta Ta Nb O O O O Ta O O O O Nb O O Ta Ta O Ta", "tags": "0110011100010000110011011111000110010011100000101001011000011110001100111112112222211121222111121121222111221121222211221121212211222112221112121111111111111111111111111111", "positions_angstrom": [[9.02, 7.674, 6.219], [8.399, 8.218, 12.424], [3.179, 7.412, 10.77], [6.569, 7.898, 8.829], [5.704, 0.952, 7.871], [3.214, 9.301, 12.556], [7.335, 6.995, 12.649], [0.658, 4.438, 12.414], [7.184, 9.766, 6.281], [5.627, 4.313, 5.653], [6.888, 3.154, 7.538], [0.187, 5.927, 14.511], [9.786, 10.264, 6.179], [10.114, 6.482, 6.557], [3.222, 9.884, 6.499], [6.782, 3.162, 5.91], [9.889, 7.833, 12.93], [2.03, 7.031, 13.075], [4.653, 4.762, 6.919], [9.652, 3.538, 6.194], [5.785, 6.112, 10.595], [0.605, 6.62, 10.689], [3.261, 10.345, 8.051], [5.838, 2.382, 9.917], [5.974, 6.204, 12.228], [2.097, 6.517, 10.011], [2.156, 0.398, 10.632], [0.636, 7.355, 13.864], [9.175, 4.836, 8.816], [6.327, 1.685, 5.419], [5.993, 0.391, 6.347], [6.878, 10.341, 9.947], [3.259, 0.313, 12.014], [0.166, 2.249, 6.052], [3.303, 5.57, 6.494], [1.064, 8.553, 14.865], [5.41, 5.811, 7.885], [2.508, 6.942, 6.911], [4.611, 0.448, 11.132], [5.768, 3.815, 14.201], [7.635, 8.978, 9.513], [2.224, 7.022, 8.504], [3.272, 8.268, 6.419], [9.987, 6.098, 8.149], [8.67, 9.215, 6.71], [1.891, 0.118, 5.878], [8.418, 8.389, 10.785], [4.352, 3.371, 7.755], [4.451, 2.92, 14.22], [10.084, 5.055, 5.747], [0.534, 0.724, 6.581], [9.866, 4.326, 10.17], [1.067, 7.062, 6.2], [2.777, 1.384, 13.018], [5.969, 4.715, 12.839], [8.748, 9.251, 8.331], [8.274, 3.358, 5.338], [9.363, 3.619, 7.777], [5.638, 2.512, 8.344], [5.606, 4.947, 15.385], [6.093, 0.994, 10.795], [4.712, 7.06, 12.815], [0.618, 4.979, 10.95], [4.597, 10.316, 5.779], [0.81, 0.624, 8.211], [6.348, 6.304, 9.085], [0.416, 4.352, 14.024], [3.308, 7.706, 12.371], [2.168, 0.381, 9.101], [7.698, 5.417, 9.08], [7.941, 9.608, 13.104], [2.096, 4.867, 10.164], [-0.168, 7.33, 19.269], [8.51, 8.708, 18.65], [6.803, 8.677, 20.742], [1.529, 0.567, 24.016], [1.562, 10.171, 20.343], [-0.268, 5.904, 20.696], [3.278, 6.966, 24.448], [3.278, 9.773, 24.388], [6.776, 9.775, 24.396], [6.779, 1.716, 24.446], [3.278, 4.523, 24.394], [6.68, 0.632, 20.192], [6.813, 3.376, 20.758], [3.496, 5.952, 20.267], [8.518, 4.57, 22.44], [-0.027, 9.97, 17.022], [8.527, 7.291, 22.632], [8.527, 0.569, 24.018], [5.026, 9.818, 22.435], [5.546, 5.699, 18.488], [1.453, 6.186, 18.958], [4.94, 9.966, 20.196], [10.076, 8.677, 20.814], [1.528, 5.818, 24.02], [8.567, 6.158, 18.703], [2.947, 9.027, 17.199], [8.517, 9.819, 22.434], [8.589, 3.355, 18.985], [6.776, 4.526, 24.402], [5.027, 4.57, 22.439], [5.029, 0.568, 24.02], [5.034, 8.382, 18.754], [5.059, 4.646, 20.289], [3.294, 8.701, 20.713], [3.278, 1.714, 24.446], [-0.221, 3.154, 22.92], [-0.116, 2.19, 19.019], [1.613, 4.765, 20.35], [1.526, 4.565, 22.438], [6.895, 7.129, 17.098], [3.28, 8.404, 22.917], [1.529, 2.039, 22.629], [5.028, 7.291, 22.635], [1.525, 9.814, 22.433], [3.022, 7.47, 18.895], [8.556, 4.763, 20.399], [-0.224, 9.773, 24.386], [-0.221, 6.966, 24.446], [3.346, 0.747, 20.464], [-0.263, 0.708, 20.486], [-0.221, 8.403, 22.916], [1.373, 8.671, 19.066], [6.778, 3.159, 22.923], [8.522, 10.053, 20.305], [6.78, 6.967, 24.449], [3.279, 3.155, 22.92], [-0.154, 3.396, 20.774], [6.895, 2.227, 18.932], [-0.22, 1.714, 24.445], [8.527, 5.82, 24.023], [5.03, 2.041, 22.634], [6.804, 5.917, 20.645], [6.781, 7.298, 19.203], [5.029, 5.819, 24.024], [8.528, 2.043, 22.632], [-0.223, 4.524, 24.391], [3.481, 0.212, 15.528], [3.22, 2.14, 18.847], [3.293, 3.438, 20.744], [1.528, 7.288, 22.631], [1.55, 3.417, 18.856], [6.778, 8.408, 22.92], [1.76, 3.743, 14.659], [8.49, 4.957, 16.008], [7.03, 2.769, 14.343], [5.787, 0.05, 14.675], [9.662, 3.402, 14.267], [10.04, 2.598, 16.972], [7.119, 2.585, 16.944], [8.498, 0.8, 15.39], [6.65, 10.023, 17.046], [8.743, 6.666, 16.693], [5.152, 6.285, 16.642], [4.76, 9.784, 16.6], [3.186, 2.489, 16.778], [1.535, 0.899, 18.654], [3.417, 6.346, 17.17], [4.96, 8.05, 15.834], [8.526, 9.968, 16.917], [8.625, 8.404, 15.792], [5.062, 3.1, 18.902], [1.23, 1.012, 15.221], [-0.073, 7.086, 17.198], [8.637, 3.018, 15.938], [8.622, 0.781, 18.501], [4.572, 0.435, 18.262], [2.818, 2.192, 15.006], [7.219, 0.727, 13.912], [6.88, 1.394, 12.104], [1.571, 9.887, 16.097]]}, "run_times": ["melt and quench of 2 cells with the learned potential PET-MAD, 64 runs (172 atoms): 3,466 to 6,627 s each on 4 vCPUs (AMD EPYC, Intel Xeon).", "r²SCAN relaxation, 128 runs (172 atoms): 137 to 808 s each on 16 vCPUs (AMD EPYC, Intel Xeon).", "HSE06 single point, 4 runs (172 atoms): 474 to 618 s each on 16 vCPUs (AMD EPYC)."]}